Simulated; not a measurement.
{"reaction": "Ta(NtBu)(NEtMe)3 → Ta(NtBu)(NHMe)(NEtMe)2 + C2H4", "what": "Loss of an alkene from NEtMe in (tert-butylimido)tris(ethylmethylamido)tantalum (TBTEMT), in the gas", "ligands": {"NtBu": "tert-butylimido", "NEtMe": "ethylmethylamido", "NHMe": "methylamido"}, "about": "Each species is calculated as one uncharged molecule in vacuum, in its lowest form found, whatever its form in a real solid, liquid or vapour. Molecules are chosen to fill series, and some have never been made.", "series": ["Loss of an alkene from X in Ta(NtBu)X3, in the gas"], "method": {"program": "The DFT code, in Gaussian basis sets, with all electrons and scalar relativity (X2C).", "structures": "Shapes, conformers and spins were searched with the learned potential OrbMol-v2. The lowest few of each spin were then relaxed in PBE0-D3(BJ), which also gave the harmonic vibrations. That used x2c-TZVPPall on C and H, and the energies' basis on other atoms.", "energies": "Single points on those structures, each with a search for lower electronic states, in x2c-TZVPPall (quadruple zeta from K on) with added diffuse functions, and with no counterpoise correction. Open shells are unrestricted, and so is a singlet where that lowers it. Each species has the spin that is lowest in ωB97M-V, which is the main method. ωB97M(2) is a double hybrid.", "thermal_terms": "An ideal gas at 1 bar, of rigid rotors with PBE0-D3(BJ)'s unscaled harmonic vibrations. The entropy of modes under about 100 cm⁻¹ is damped by Grimme's formula. Only one conformer counts, so entropies and free energies of floppy molecules are rough. All the methods share these terms, and the spin–orbit shift.", "charges_and_bond_orders": "Intrinsic charges and spin populations come from the DFT code's own form of intrinsic atomic orbitals, and bond orders are Wiberg–Mayer indices in similar orbitals.", "spin_orbit_coupling": "Its shift is that of self-consistent two-component PBE0, in a triple-zeta basis with spin–orbit core potentials on heavy atoms. A light degenerate radical has its first-order lowering instead, and a free F, Cl or Br atom has its hydride's shift plus that lowering (an atom's from the DFT code's built-in PBE atom)."}, "check_against_measurements": "This kind of step is unchecked, as the check had no such case. On 16 measured enthalpies of reductive elimination (of H2, CH4, SiH4 or a halogen, mostly from groups 13 and 14), ωB97M-V is off by a mean of 11 kJ/mol (3.7%), and passes the marks that were set beforehand.", "check_of_the_search": "Of 139 random reactions that were searched again, with 2.5 times the effort and other random starts, 0 of 263 species and 2 of 32 saddles came out over 4 kJ/mol lower. The largest fall in a barrier was 41 kJ/mol (13%). The reaction enthalpies moved by a mean of 0.1 kJ/mol (0.04%). That leaves out 1 whose repeat hadn't ended.", "products_less_reactants": {"enthalpy_at_298_K_kJ_per_mol": {"ωB97M-V": 82.4, "PBE0-D3(BJ)": 94.9, "r²SCAN-D4": 86.4, "ωB97M(2)": 86.8}, "agreement": "The 4 values agree on its sign. They span 13 kJ/mol, or 15% of ωB97M-V's.", "its_parts_kJ_per_mol": {"ωB97M-V electronic energy": 92.9, "spin–orbit shift": 0.0, "PBE0-D3(BJ) zero-point energy": -14.2, "heating to 298 K": 3.7}, "PBE0-D3(BJ)_entropy_at_298_K_J_per_mol_K": 176, "ωB97M-V_Gibbs_energy_at_1_bar_kJ_per_mol": {"298 K": 30, "500 K": -7, "700 K": -43}, "D3(BJ)_dispersion's_part_of_PBE0's_value_kJ_per_mol": 21.3}, "barrier": {"path": "One step, in the reactant's spin, in which a hydrogen moves from the alkyl group's second carbon to the ligand's donor atom, whose bond to that group breaks. No other mechanism was searched, and one may be faster.", "search": "It's the lowest found in 48 tries with the learned potential OrbMol-v2, refined in PBE0-D3(BJ). Only the potential's own saddle, which lies close by, was followed downhill to both sides.", "check_against_measurements": "This kind of step is unchecked, as the check had no such case. A check on 9 measured activation energies (of β-hydride elimination from alkyls of B, Al and Ga, and of the decay of SiH4, Si2H6 and GeH4) missed its marks, as only 5 gave a saddle in PBE0. With ωB97M-V added for such saddles, 9 of the same cases give one, and ωB97M-V is off by a mean of 10 kJ/mol (6.3%), and most on Si2H6, whose saddle lies under its products. Its changes between like molecules are 83% off, and too few are clear for a verdict.", "from_the_separate_reactants_to_the_saddle_without_tunnelling": {"enthalpy_at_298_K_kJ_per_mol": {"ωB97M-V": 278.2, "PBE0-D3(BJ)": 271.6, "r²SCAN-D4": 267.2, "ωB97M(2)": 277.7}, "agreement": "The 4 values agree on its sign. They span 11 kJ/mol, or 4% of ωB97M-V's.", "its_parts_kJ_per_mol": {"ωB97M-V electronic energy": 293.3, "spin–orbit shift": 0.0, "PBE0-D3(BJ) zero-point energy": -14.8, "heating to 298 K": -0.3}, "PBE0-D3(BJ)_entropy_at_298_K_J_per_mol_K": 1, "ωB97M-V_Gibbs_energy_at_1_bar_kJ_per_mol": {"298 K": 278, "500 K": 278, "700 K": 278}, "D3(BJ)_dispersion's_part_of_PBE0's_value_kJ_per_mol": 1.6}, "saddle_in_PBE0-D3(BJ)": {"imaginary_wavenumber_cm⁻¹": 879, "breaking": [{"bond": "C–H", "length_Å": 1.726, "order": 0.29}, {"bond": "N–C", "length_Å": 1.552, "order": 0.86}], "forming": [{"bond": "N–H", "length_Å": 1.141, "order": 0.57}], "moving_hydrogen's_intrinsic_charge_e": 0.26, "centre's_intrinsic_charge_e": 1.38, "atoms_Å": "Ta 0.000 0.000 0.000; C 2.396 -2.647 1.785; C 2.698 -1.477 0.851; C 3.561 -0.445 1.578; C 3.433 -1.984 -0.389; N 1.469 -0.861 0.451; H 3.319 -3.144 2.093; H 1.760 -3.379 1.285; H 1.881 -2.295 2.681; H 4.513 -0.883 1.888; H 3.043 -0.078 2.465; H 3.766 0.404 0.923; H 4.377 -2.460 -0.113; H 2.820 -2.714 -0.920; H 3.649 -1.156 -1.066; C -0.806 3.817 -0.541; C 0.466 3.079 -0.263; N -0.021 1.983 0.722; C 0.337 2.267 2.112; H -1.109 3.818 -1.588; H -1.034 2.466 0.509; H -0.831 4.830 -0.142; H 1.257 3.631 0.252; H 0.917 2.579 -1.126; H 0.008 3.280 2.369; H -0.153 1.560 2.783; H 1.414 2.191 2.255; C -3.569 -1.361 -0.425; C -2.820 -0.426 0.509; N -1.500 -0.897 0.907; C -1.531 -2.032 1.798; H -3.779 -2.321 0.047; H -4.524 -0.920 -0.719; H -2.983 -1.548 -1.327; H -2.721 0.557 0.027; H -3.415 -0.236 1.412; H -1.974 -2.917 1.328; H -0.520 -2.287 2.106; H -2.122 -1.803 2.695; C -0.159 -1.932 -3.542; C 0.607 -0.751 -2.967; N -0.133 -0.014 -1.964; C -1.206 0.806 -2.497; H 0.446 -2.453 -4.287; H -0.413 -2.640 -2.750; H -1.084 -1.619 -4.029; H 1.531 -1.105 -2.511; H 0.889 -0.065 -3.778; H -1.654 1.438 -1.717; H -0.816 1.507 -3.244; H -2.007 0.218 -2.959"}}, "rates": {"method": "Transition-state theory for this one path, with no tunnelling or recrossing. It's capped where the step or its reverse would outrun the collisions of hard spheres 5 Å across. It's the forward rate alone, in the high-pressure limit, so a small molecule at a reactor's pressure can be far slower, and a surface far faster. The rates aren't checked against measurements, and an error of 10 kJ/mol changes one 8-fold at 300 °C. The methods share their entropies, whose error can be tenfold too, and isn't in the spread.", "200 °C": {"log10_of_the_rate_per_s": {"ωB97M-V": -17.7, "PBE0-D3(BJ)": -17.0, "r²SCAN-D4": -16.5, "ωB97M(2)": -17.6}, "spread_across_methods_in_powers_of_ten": 1.2, "in_ωB97M-V": {"set_by": "the saddle", "ΔH_kJ_per_mol": 278, "log10_of_the_prefactor_of_exp(−ΔH/RT)_per_s": 13.0}}, "300 °C": {"log10_of_the_rate_per_s": {"ωB97M-V": -12.3, "PBE0-D3(BJ)": -11.7, "r²SCAN-D4": -11.3, "ωB97M(2)": -12.2}, "spread_across_methods_in_powers_of_ten": 1.0, "in_ωB97M-V": {"set_by": "the saddle", "ΔH_kJ_per_mol": 278, "log10_of_the_prefactor_of_exp(−ΔH/RT)_per_s": 13.1}}, "400 °C": {"log10_of_the_rate_per_s": {"ωB97M-V": -8.4, "PBE0-D3(BJ)": -7.9, "r²SCAN-D4": -7.6, "ωB97M(2)": -8.4}, "spread_across_methods_in_powers_of_ten": 0.8, "in_ωB97M-V": {"set_by": "the saddle", "ΔH_kJ_per_mol": 278, "log10_of_the_prefactor_of_exp(−ΔH/RT)_per_s": 13.2}}}, "species": [{"species": "Ta(NtBu)(NEtMe)3", "name": "(tert-butylimido)tris(ethylmethylamido)tantalum (TBTEMT)", "formula": "C13H33N4Ta", "spin": "singlet", "starts_relaxed": {"by the learned potential": 56, "by DFT, until clearly higher": 2}, "in_PBE0-D3(BJ)": {"bonds_to_the_centre": [{"ligand": "NtBu", "count": 1, "distances_Å": {"Ta–N": 1.775}, "bond_order": 2.0, "relaxed_force_constant_N_per_m": 711, "ligand's_intrinsic_charge_e": -0.44}, {"ligand": "NEtMe", "count": 1, "distances_Å": {"Ta–N": 2.015}, "bond_order": 0.87, "relaxed_force_constant_N_per_m": 311, "ligand's_intrinsic_charge_e": -0.36}, {"ligand": "NEtMe", "count": 1, "distances_Å": {"Ta–N": 1.978}, "bond_order": 1.0, "relaxed_force_constant_N_per_m": 348, "ligand's_intrinsic_charge_e": -0.27}, {"ligand": "NEtMe", "count": 1, "distances_Å": {"Ta–N": 1.993}, "bond_order": 0.94, "relaxed_force_constant_N_per_m": 338, "ligand's_intrinsic_charge_e": -0.32}], "angles_degrees": {"N–Ta–N": [107, 109, 110, 114]}, "centre's_charge_e": {"intrinsic": 1.39, "Bader": 2.55}, "dipole_moment_D": 1.58, "highest_filled_level_eV": -5.77, "orbital_gap_eV": 5.49, "zero_point_energy_kJ_per_mol": 1199.7, "entropy_at_298_K_J_per_mol_K": 725, "strongest_harmonic_infrared_bands_[cm⁻¹,km/mol]": [[1341, 380], [2976, 350], [2991, 112], [3049, 114], [3127, 244]], "atoms_Å": "Ta 0.000 0.000 0.000; C 2.880 -2.605 1.153; C 2.909 -1.216 0.513; C 3.595 -0.231 1.460; C 3.679 -1.281 -0.806; N 1.569 -0.789 0.261; H 3.892 -2.972 1.338; H 2.365 -3.311 0.500; H 2.347 -2.570 2.106; H 4.617 -0.546 1.684; H 3.039 -0.162 2.397; H 3.630 0.764 1.013; H 4.707 -1.614 -0.642; H 3.196 -1.977 -1.494; H 3.707 -0.299 -1.280; C 1.753 2.614 -0.994; C 0.924 2.952 0.227; N -0.049 1.935 0.562; C -0.935 2.397 1.608; H 2.304 1.681 -0.850; H 1.122 2.498 -1.877; H 2.480 3.404 -1.192; H 0.396 3.901 0.048; H 1.589 3.136 1.086; H -1.499 3.284 1.287; H -1.652 1.624 1.889; H -0.381 2.675 2.516; C -3.386 -1.788 -0.162; C -2.722 -0.724 0.698; N -1.342 -1.005 1.050; C -1.183 -2.097 1.979; H -3.441 -2.746 0.356; H -4.405 -1.491 -0.421; H -2.820 -1.929 -1.084; H -2.764 0.234 0.160; H -3.306 -0.564 1.617; H -1.538 -3.051 1.572; H -0.132 -2.214 2.231; H -1.743 -1.905 2.905; C 1.228 -0.237 -3.838; C 0.275 -0.989 -2.921; N -0.395 -0.149 -1.948; C -1.448 0.658 -2.523; H 1.693 -0.921 -4.551; H 0.716 0.538 -4.411; H 2.018 0.237 -3.253; H -0.480 -1.511 -3.528; H 0.831 -1.758 -2.382; H -1.910 1.295 -1.764; H -1.078 1.330 -3.307; H -2.239 0.036 -2.966"}}, {"species": "Ta(NtBu)(NHMe)(NEtMe)2", "name": "(tert-butylimido)bis(ethylmethylamido)(methylamido)tantalum", "formula": "C11H29N4Ta", "spin": "singlet", "starts_relaxed": {"by the learned potential": 48, "by DFT, until clearly higher": 2}, "in_PBE0-D3(BJ)": {"bonds_to_the_centre": [{"ligand": "NtBu", "count": 1, "distances_Å": {"Ta–N": 1.768}, "bond_order": 2.06, "relaxed_force_constant_N_per_m": 742, "ligand's_intrinsic_charge_e": -0.42}, {"ligand": "NHMe", "count": 1, "distances_Å": {"Ta–N": 1.996}, "bond_order": 0.95, "relaxed_force_constant_N_per_m": 337, "ligand's_intrinsic_charge_e": -0.34}, {"ligand": "NEtMe", "count": 2, "distances_Å": {"Ta–N": 1.99}, "bond_order": 0.93, "relaxed_force_constant_N_per_m": 336, "ligand's_intrinsic_charge_e": -0.31}], "angles_degrees": {"N–Ta–N": [108, 109, 111]}, "centre's_charge_e": {"intrinsic": 1.39, "Bader": 2.56}, "dipole_moment_D": 1.5, "highest_filled_level_eV": -5.7, "orbital_gap_eV": 5.39, "zero_point_energy_kJ_per_mol": 1051.3, "entropy_at_298_K_J_per_mol_K": 682, "strongest_harmonic_infrared_bands_[cm⁻¹,km/mol]": [[1348, 423], [1375, 129], [2978, 240], [3043, 147], [3127, 155]], "atoms_Å": "Ta 0.000 0.000 0.000; C 3.514 -0.210 -1.865; C 2.781 -1.226 -0.989; C 2.480 -2.484 -1.804; C 3.654 -1.589 0.212; N 1.552 -0.657 -0.532; H 3.717 0.701 -1.299; H 2.903 0.053 -2.731; H 4.463 -0.615 -2.223; H 1.954 -3.214 -1.187; H 1.847 -2.236 -2.658; H 3.401 -2.941 -2.175; H 3.872 -0.698 0.804; H 3.138 -2.308 0.850; H 4.600 -2.029 -0.112; C -2.848 -0.732 -0.969; N -1.448 -1.077 -0.852; H -3.164 -0.610 -2.011; H -3.051 0.221 -0.472; H -3.503 -1.478 -0.503; H -1.232 -1.932 -1.341; C -0.671 3.665 1.129; C -1.154 2.691 0.066; N -0.103 1.908 -0.555; C 0.751 2.674 -1.429; H -0.142 3.128 1.918; H 0.007 4.410 0.711; H -1.514 4.197 1.575; H -1.882 2.011 0.532; H -1.719 3.230 -0.709; H 1.316 3.448 -0.894; H 0.165 3.176 -2.211; H 1.471 2.016 -1.912; C 1.409 0.895 3.699; C 0.987 -0.350 2.932; N -0.087 -0.119 1.989; C -1.378 0.039 2.616; H 2.212 0.660 4.402; H 0.583 1.319 4.274; H 1.771 1.660 3.010; H 0.683 -1.131 3.645; H 1.845 -0.739 2.383; H -2.177 0.091 1.868; H -1.614 -0.818 3.261; H -1.452 0.948 3.227"}}, {"species": "C2H4", "name": "ethylene", "formula": "C2H4", "smiles": "C=C", "spin": "singlet"}], "run_times": ["search over shapes, conformers and spins, with the learned potential OrbMol-v2, 3 runs (6 to 51 atoms): 14 to 1,245 s each on 4 vCPUs (AMD EPYC).", "PBE0-D3(BJ) relaxations and vibrations, in the DFT code (51 atoms): 1,061 s on 32 vCPUs (AMD EPYC).", "single points in four functionals, with PBE0's charges and bond orders, in the DFT code, 2 runs (51 atoms): 321 to 357 s each on 32 vCPUs (AMD EPYC).", "PBE0-D3(BJ) relaxations and vibrations, in the DFT code (45 atoms): 1,030 s on 16 vCPUs (AMD EPYC).", "single points in four functionals, with PBE0's charges and bond orders, in the DFT code (45 atoms): 438 s on 16 vCPUs (AMD EPYC).", "PBE0-D3(BJ) relaxations and vibrations, in the DFT code (6 atoms): 10 s on 4 vCPUs (AMD EPYC).", "single points in four functionals, with PBE0's charges and bond orders, in the DFT code (6 atoms): 17 s on 4 vCPUs (AMD EPYC).", "PBE0 single points without and with spin–orbit coupling, in the DFT code, 3 runs (45 to 51 atoms): 52 to 65 s each on 16 vCPUs (AMD EPYC).", "PBE0 single points without and with spin–orbit coupling, in the DFT code (6 atoms): 3 s on 4 vCPUs (AMD EPYC).", "search for the saddle point, with the learned potential OrbMol-v2 (51 atoms): 3,227 s on 4 vCPUs (AMD EPYC).", "PBE0-D3(BJ) saddle search and vibrations, in the DFT code (51 atoms): 512 s on 32 vCPUs (AMD EPYC)."]}